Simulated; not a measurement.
{"formula": "Sc5Ni2PtIn2", "space_group": "P4/mbm", "property": "Bader charges", "method": {"name": "r²SCAN, with Bader's analysis of the density", "program": "our DFT code", "known_error": "In our tests on over 100 crystals, our DFT code's and VASP's mean charges of an element differed by 0.01 e in the median, and by about 0.3 e at most, in perchlorates, where our DFT code's match a calculation with all the electrons."}, "notes": ["A Bader charge is not an oxidation state: in a salt it's usually smaller, and in an alloy it also counts how the atoms share the space.", "Our own script averages the atoms' charges, and gives any maximum of the density on a bond between two like atoms of a non-metal or metalloid to those atoms.", "Electrons between the atoms, as in an electride, count as an atom's unless the density has a maximum there.", "The values leave out spin–orbit coupling."], "values": {"mean_charges_e": {"Sc": 1.47, "Ni": -1.66, "Pt": -2.33, "In": -0.84}, "mean_basin_volumes_Å3": {"Sc": 11.8, "Ni": 21.6, "Pt": 31.2, "In": 29.5}}, "structure": {"cell": {"a": 10.862, "c": 3.261}, "sites": [["Sc", "2c", 0, 0.5, 0.5], ["Sc", "8j", 0.0689, 0.1996, 0.5], ["Ni", "4g", 0.3688, 0.8688, 0], ["Pt", "2a", 0, 0, 0], ["In", "4g", 0.1739, 0.6739, 0]], "relaxed_in": "r²SCAN", "starting_structure": "a calculated one from the Alexandria database"}, "ground_state": {"method": "r²SCAN", "program": "our DFT code", "energy_above_hull_meV_per_atom": 63, "magnetic_order": "none"}, "run_times": {"this_property": ["Our DFT code, r²SCAN single point with Bader charges (20 atoms, 256 k-points): 44 s on 16 vCPUs (Intel Xeon)."]}}